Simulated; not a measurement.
{"material": "amorphous SiO₂/largely crystalline HfO₂ with an oxide layer of 75% Ga and 25% W", "family": "dipole layers between amorphous silica and largely crystalline hafnia", "design": {"dopant": "W", "codopant": "Ga", "share": 75}, "added_cations_1e14_per_cm2": {"Ga": 5.44, "W": 1.81}, "method": "Learned potentials made this structure. NEP89 quenched the two films, and PET-MAD relaxed them, and then, with every mass set to 25 u, melted the middle of the stack at 5000 K, held it at 3200 K for 4.5 ps, cooled it to 1400 K in 9 ps and then to 100 K, and relaxed it. r²SCAN at 500 eV (PAW, Γ point, dipole correction) then relaxed it for up to 12 steps, towards 0.12 eV/Å. Atoms tagged 0 stayed where the potentials put them, and those tagged 2 moved as one body. The undoped stacks' and crystalline oxides' values were calculated beforehand in the DFT code, with the same PAW files. A threshold shift is the vacuum step of a blank, which is the same stack with a layer of HfO₂, less this stack's.", "check_against_measurements": "This method missed its check: for six elements, differences between mean shifts were 0.32 V off, where 0.25 was allowed and predicting no change gives 0.44. That supports a large change's direction, and not its size. The other quantities are unchecked. No measured shift was compared for Ga. No measured shift was compared for W.", "limits": "There is no silicon channel, gate metal or fixed charge, and the layer was put at the interface by hand. The potentials have no explicit long-range electrostatics. PET-MAD's energies favour large dipoles more than r²SCAN's do, so it probably exaggerates differences between layers. The slab's free faces can set its gap. The melt's height is fixed by an assumed volume for each oxide, which the added thickness mostly repeats.", "note": "This is one small glass. Its step scatters from glass to glass by 0.6 to 1.2 V, depending on the layer, so only the mean of many is a prediction. A state's shares are as the DFT code divides it among the atoms, and another division would give other shares.", "zero_of_the_shifts": "The blank only adds HfO₂ to HfO₂, which should shift nothing, yet its vacuum step lies 0.26 ± 0.05 V from that of the stack with no layer, for an unknown cause. So the zero of these shifts is unsure by about that much, and those from the blank were mostly more negative than the measured ones.", "threshold_shift_of_all_cells_V": {"mean": 0.185, "standard_error": 0.071, "cells": 127, "mean_from_the_stack_with_no_layer": 0.453}, "r2SCAN": {"vacuum_step_hafnia_less_silica_eV": -1.107, "slab_gap_eV": 3.143, "highest_filled_state_shares": {"Si": 0.0, "O": 0.94, "Hf": 0.05, "Ga": 0.0, "W": 0.0}, "lowest_empty_state_shares": {"Si": 0.0, "O": 0.35, "Hf": 0.01, "Ga": 0.05, "W": 0.58}, "threshold_shift_V": -0.421, "largest_force_left_eV_per_angstrom": 0.107, "dopants": {"Ga": {"effective_coordination_number": 4.2, "oxygen_bond_angstrom": 1.881, "share_of_its_oxygens_on_Si": 0.26, "share_of_its_oxygens_on_Hf": 0.65}, "W": {"effective_coordination_number": 4.59, "oxygen_bond_angstrom": 1.842, "share_of_its_oxygens_on_Si": 0.0, "share_of_its_oxygens_on_Hf": 0.7}}, "Si_O_Si_bridges": 44, "oxygens_on_one_Si": 8, "O_O_bonds": 0}, "structure_from_the_learned_potentials": {"cell_angstrom": [10.5, 10.5, 29.0], "elements": "Si O O O O O O O O O Si O Si O O Si Si Si O O O O Si O O O O O Si O O Si O O O Si Si O O O O O O O O Si O Si O O Si Si Si O Si Si Si Si O O Si O O Si O O O Si O O Si O O O Hf Hf Hf O O Hf Hf O O O O Hf O O O Hf O O Hf O O O Hf O O Hf Hf Hf O Hf O O O O Hf O Hf O O O Hf Hf O O O O Hf O Hf O Hf O O O O Hf O O O O O O O Hf O O O O Hf Hf O Ga O Ga O Ga O O O O O W O Ga Ga O O O O W O O Ga", "tags": "10111111100010110000100100100100111111000100100010111111100011001100011121121111111122221112121212122121122122222111212221212212122211211121122211111111111111111111111", "positions_angstrom": [[6.742, 4.33, 11.633], [1.604, 3.578, 8.562], [8.97, 1.725, 9.433], [10.199, 3.743, 10.465], [7.701, 5.575, 11.957], [8.156, 9.762, 9.841], [7.278, 0.227, 12.173], [5.823, 4.673, 10.301], [5.585, 9.546, 10.494], [5.848, 6.997, 8.924], [1.526, 3.075, 7.028], [8.261, 9.441, 5.297], [9.164, 2.54, 10.792], [1.726, 1.472, 6.963], [9.799, 7.034, 11.904], [0.484, 8.047, 11.569], [8.939, 3.014, 5.944], [4.393, 4.19, 6.971], [9.164, 0.213, 7.42], [5.529, 4.785, 5.912], [4.072, 1.159, 10.416], [5.599, 0.946, 6.126], [9.341, 0.075, 5.803], [0.154, 9.508, 12.213], [7.541, 5.536, 7.482], [2.897, 3.779, 6.365], [0.098, 2.833, 16.214], [0.413, 10.182, 5.541], [8.28, 0.438, 8.741], [1.911, 7.498, 12.061], [4.138, 5.215, 8.203], [7.196, 8.347, 5.93], [1.594, 5.466, 10.476], [7.398, 8.131, 11.713], [0.838, 0.311, 9.99], [0.571, 0.44, 11.599], [1.482, 9.438, 9.375], [5.842, 4.117, 12.941], [1.435, 9.415, 7.781], [3.192, 10.084, 5.893], [8.231, 4.339, 5.24], [9.944, 1.565, 11.861], [5.116, 2.912, 7.666], [6.744, 0.899, 8.456], [8.382, 6.741, 9.676], [7.1, 5.345, 5.922], [7.702, 2.66, 6.967], [7.386, 6.855, 8.426], [2.981, 9.317, 9.978], [7.171, 6.848, 5.242], [1.253, 3.952, 10.078], [4.926, 5.797, 9.512], [3.152, 1.865, 11.544], [7.744, 3.081, 11.331], [4.332, 10.178, 9.733], [8.321, 6.876, 11.297], [7.089, 9.577, 11.079], [1.708, 10.411, 6.524], [7.702, 8.119, 7.459], [9.097, 1.572, 5.152], [4.705, 0.267, 15.809], [3.092, 5.314, 12.736], [4.488, 10.1, 8.122], [6.295, 1.896, 7.264], [0.594, 8.228, 9.95], [2.058, 0.808, 12.193], [5.653, 8.899, 5.947], [4.717, 10.113, 6.513], [10.487, 3.394, 6.454], [2.272, 3.041, 10.927], [2.648, 6.194, 11.471], [3.944, 6.51, 10.564], [4.704, 5.782, 23.848], [0.792, 1.143, 14.382], [4.241, 4.502, 14.02], [6.142, 9.285, 22.321], [8.644, 8.206, 16.13], [2.752, 3.396, 15.09], [9.462, 0.888, 17.087], [7.591, 0.264, 19.766], [2.256, 7.592, 19.568], [5.661, 7.294, 17.953], [1.406, 3.865, 18.127], [6.398, 5.832, 20.143], [2.262, 5.784, 23.797], [0.892, 2.284, 22.316], [9.954, 9.283, 23.848], [5.028, 0.534, 22.03], [9.294, 3.799, 18.631], [5.281, 2.44, 18.386], [1.203, 9.426, 20.21], [10.277, 7.534, 22.033], [2.552, 0.549, 19.788], [5.029, 7.533, 22.035], [6.028, 0.454, 18.496], [10.278, 4.035, 22.032], [10.258, 5.674, 18.489], [2.262, 2.284, 23.789], [0.935, 5.734, 16.568], [8.808, 4.032, 23.425], [6.145, 2.283, 22.326], [0.061, 2.242, 18.34], [9.954, 5.783, 23.848], [7.861, 7.582, 19.536], [3.61, 9.323, 19.403], [5.028, 4.032, 22.034], [2.304, 0.531, 21.834], [1.168, 5.649, 20.087], [0.893, 5.784, 22.322], [2.262, 9.287, 23.795], [3.556, 4.031, 23.422], [7.513, 2.286, 23.804], [7.556, 4.029, 21.841], [6.014, 0.508, 14.931], [7.69, 4.205, 19.765], [2.641, 4.107, 19.721], [7.556, 0.539, 21.841], [1.211, 2.352, 20.182], [7.555, 7.533, 21.84], [4.703, 9.283, 23.845], [3.556, 0.532, 23.42], [6.488, 4.11, 18.182], [6.142, 5.782, 22.324], [8.234, 9.187, 17.972], [3.557, 7.532, 23.423], [7.513, 9.287, 23.795], [6.354, 9.026, 20.098], [2.306, 4.035, 21.836], [4.644, 5.944, 15.295], [8.807, 7.533, 23.424], [9.956, 2.282, 23.845], [10.277, 0.533, 22.03], [3.794, 2.171, 19.749], [1.342, 0.606, 18.222], [4.703, 2.281, 23.848], [4.051, 4.17, 18.225], [2.512, 7.59, 17.537], [10.25, 9.66, 18.649], [7.513, 5.784, 23.797], [6.72, 2.309, 20.114], [4.522, 1.574, 16.777], [2.305, 7.533, 21.839], [0.893, 9.284, 22.32], [8.808, 0.533, 23.424], [9.391, 1.029, 19.472], [5.213, 9.2, 18.479], [0.308, 7.627, 18.78], [5.372, 7.448, 16.036], [4.828, 9.289, 16.594], [7.437, 0.422, 13.924], [3.603, 6.04, 19.791], [8.925, 5.89, 20.045], [0.303, 9.152, 16.677], [10.124, 7.307, 15.167], [2.326, 7.9, 14.809], [1.26, 7.627, 16.095], [3.358, 0.176, 14.943], [2.601, 1.616, 14.246], [1.53, 4.038, 16.25], [8.861, 10.088, 14.899], [8.953, 9.129, 20.246], [8.474, 2.052, 14.425], [6.963, 7.846, 15.295], [9.778, 1.248, 15.326], [8.659, 6.694, 17.635], [3.769, 2.397, 12.956], [5.122, 5.656, 18.717]]}, "structure_after_r2SCAN": {"cell_angstrom": [10.5, 10.5, 29.0], "elements": "Si O O O O O O O O O Si O Si O O Si Si Si O O O O Si O O O O O Si O O Si O O O Si Si O O O O O O O O Si O Si O O Si Si Si O Si Si Si Si O O Si O O Si O O O Si O O Si O O O Hf Hf Hf O O Hf Hf O O O O Hf O O O Hf O O Hf O O O Hf O O Hf Hf Hf O Hf O O O O Hf O Hf O O O Hf Hf O O O O Hf O Hf O Hf O O O O Hf O O O O O O O Hf O O O O Hf Hf O Ga O Ga O Ga O O O O O W O Ga Ga O O O O W O O Ga", "tags": "10111111100010110000100100100100111111000100100010111111100011001100011121121111111122221112121212122121122122222111212221212212122211211121122211111111111111111111111", "positions_angstrom": [[6.734, 4.248, 11.585], [1.604, 3.578, 8.562], [9.007, 1.704, 9.426], [10.246, 3.666, 10.53], [7.674, 5.5, 11.949], [8.156, 9.767, 9.854], [7.219, 0.076, 12.262], [5.882, 4.612, 10.216], [5.599, 9.457, 10.476], [5.848, 6.997, 8.924], [1.526, 3.075, 7.028], [8.261, 9.441, 5.297], [9.188, 2.475, 10.814], [1.726, 1.472, 6.963], [9.826, 6.898, 11.875], [0.511, 7.914, 11.544], [8.939, 3.014, 5.944], [4.393, 4.19, 6.971], [9.164, 0.213, 7.42], [5.529, 4.785, 5.912], [4.042, 1.044, 10.381], [5.599, 0.946, 6.126], [9.341, 0.075, 5.803], [0.143, 9.374, 12.179], [7.541, 5.536, 7.482], [2.897, 3.779, 6.365], [0.09, 2.163, 16.273], [0.413, 10.182, 5.541], [8.28, 0.438, 8.741], [1.941, 7.4, 12.071], [4.138, 5.215, 8.203], [7.196, 8.347, 5.93], [1.65, 5.386, 10.489], [7.442, 8.059, 11.7], [0.854, 0.211, 10.0], [0.541, 0.319, 11.596], [1.498, 9.345, 9.369], [5.775, 3.985, 12.835], [1.435, 9.415, 7.781], [3.192, 10.084, 5.893], [8.231, 4.339, 5.24], [9.931, 1.451, 11.867], [5.116, 2.912, 7.666], [6.744, 0.899, 8.456], [8.391, 6.698, 9.664], [7.1, 5.345, 5.922], [7.702, 2.66, 6.967], [7.386, 6.855, 8.426], [3.0, 9.188, 9.952], [7.171, 6.848, 5.242], [1.286, 3.879, 10.101], [4.953, 5.764, 9.511], [3.154, 1.734, 11.527], [7.76, 3.01, 11.321], [4.336, 10.072, 9.724], [8.335, 6.783, 11.289], [7.093, 9.503, 11.081], [1.708, 10.411, 6.524], [7.702, 8.119, 7.459], [9.097, 1.572, 5.152], [4.687, -0.353, 15.809], [3.042, 5.123, 12.768], [4.488, 10.1, 8.122], [6.295, 1.896, 7.264], [0.623, 8.116, 9.926], [2.027, 0.708, 12.207], [5.653, 8.899, 5.947], [4.717, 10.113, 6.513], [10.487, 3.394, 6.454], [2.306, 2.94, 10.928], [2.688, 6.078, 11.525], [4.008, 6.4, 10.648], [4.666, 5.049, 23.875], [0.862, 0.512, 14.464], [4.157, 4.104, 13.944], [6.105, 8.552, 22.348], [8.581, 7.564, 16.17], [2.69, 2.874, 15.018], [9.452, 0.206, 17.112], [7.553, -0.452, 19.777], [2.224, 6.887, 19.592], [5.621, 6.649, 17.993], [1.437, 3.113, 18.147], [6.341, 5.108, 20.158], [2.225, 5.051, 23.824], [0.855, 1.551, 22.343], [9.917, 8.55, 23.875], [4.99, -0.198, 22.057], [9.287, 3.092, 18.699], [5.239, 1.732, 18.4], [1.163, 8.71, 20.243], [10.239, 6.801, 22.06], [2.514, -0.159, 19.824], [4.991, 6.8, 22.062], [5.973, -0.25, 18.503], [10.241, 3.302, 22.059], [10.185, 4.992, 18.532], [2.225, 1.551, 23.816], [0.872, 5.043, 16.647], [8.771, 3.299, 23.452], [6.108, 1.55, 22.353], [0.044, 1.537, 18.376], [9.917, 5.05, 23.875], [7.779, 6.866, 19.572], [3.567, 8.611, 19.436], [4.99, 3.299, 22.061], [2.266, -0.202, 21.861], [1.12, 4.923, 20.103], [0.856, 5.052, 22.349], [2.225, 8.554, 23.822], [3.518, 3.298, 23.449], [7.476, 1.553, 23.831], [7.518, 3.296, 21.868], [6.148, -0.096, 15.202], [7.65, 3.476, 19.782], [2.615, 3.396, 19.755], [7.518, -0.194, 21.868], [1.179, 1.628, 20.213], [7.517, 6.8, 21.867], [4.666, 8.55, 23.872], [3.519, -0.201, 23.446], [6.482, 3.374, 18.187], [6.105, 5.049, 22.351], [8.183, 8.551, 18.002], [3.52, 6.799, 23.45], [7.475, 8.554, 23.822], [6.295, 8.331, 20.132], [2.268, 3.302, 21.862], [4.559, 5.355, 15.386], [8.77, 6.8, 23.451], [9.919, 1.549, 23.872], [10.239, -0.2, 22.057], [3.76, 1.46, 19.77], [1.308, -0.114, 18.262], [4.666, 1.548, 23.875], [4.044, 3.481, 18.278], [2.497, 6.889, 17.556], [10.206, 8.959, 18.692], [7.476, 5.052, 23.824], [6.675, 1.586, 20.132], [4.357, 0.881, 16.836], [2.268, 6.8, 21.866], [0.855, 8.551, 22.347], [8.771, -0.2, 23.451], [9.355, 0.312, 19.501], [5.153, 8.527, 18.494], [0.299, 6.924, 18.779], [5.292, 6.86, 16.079], [4.693, 8.654, 16.588], [7.434, -0.077, 14.013], [3.561, 5.346, 19.812], [8.861, 5.188, 20.076], [0.254, 8.482, 16.713], [10.048, 6.599, 15.252], [2.216, 7.238, 14.855], [1.188, 6.942, 16.169], [3.538, -0.341, 14.682], [2.646, 1.117, 14.182], [1.512, 3.372, 16.29], [8.866, 9.455, 14.876], [8.906, 8.393, 20.266], [8.535, 1.485, 14.519], [6.897, 7.217, 15.352], [9.813, 0.583, 15.365], [8.598, 6.046, 17.695], [3.851, 2.114, 12.937], [5.081, 4.98, 18.731]]}, "run_times": ["melt and quench of 2 cells with the learned potential PET-MAD, 64 runs (167 atoms): 2,090 to 6,713 s each on 4 vCPUs (AMD EPYC, Intel Xeon).", "r²SCAN relaxation, 127 runs (167 atoms): 114 to 1,337 s each on 16 vCPUs (AMD EPYC, Intel Xeon).", "HSE06 single point, 4 runs (167 atoms): 432 to 1,443 s each on 16 vCPUs (AMD EPYC, Intel Xeon)."]}